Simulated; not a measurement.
{"step": "SiCl3OCH(CH2N(CH3)2)(CH3)* → SiCl2OCH(CH2N(CH3)2)(CH3)* + Cl*", "face": "NiSi(111)", "about": "Part of a network of reactions for the thermal atomic layer deposition of NiSi on itself. The slab was cut from the crystal at rev-vdW-DF2's lattice (a = 5.156, b = 3.364, c = 5.600 Å), and is 8.2 Å thick, with its lowest 57% of atoms held and Ni and Si outermost. In rev-vdW-DF2 it had the lowest surface energy, by only 1 to 3%, of 39 endings of 9 low-index faces that aren't polar, each in its smallest cell, at chemical potentials midway between those of the film's equilibria with its two neighbouring solids. In rev-vdW-DF2's tests of this slab with Cl, CO and an adatom, a finer k-mesh than the energies' moved an energy of adsorption by up to 0.01 eV (0.8%), a wider cell (where the site was the same) by 0.009 eV (0.7%), and more held layers by 0.03 eV (2.3%), where the percentages are of those energies' mean size.", "method": "Plane-wave PAW DFT in our DFT code. rev-vdW-DF2 made the structures and vibrations, from starts that learned potentials proposed, and r²SCAN+rVV10, optB88-vdW and RPBE are single points on those structures. optB88-vdW is close kin to rev-vdW-DF2, so their agreement shows little, and RPBE has no dispersion, so it binds large fragments too weakly. A star marks what is adsorbed. Each fragment is alone in its cell on a clean face, where a film that grows is crowded and rough. Energies are electronic, with no zero-point energy unless they say so. The slab is Ni56Si64, with its lowest 68 atoms held, in a cell of 1.54 nm² by 27.5 Å, with a dipole correction. Its k-mesh is 2×2 shifted for structures and 3×3 shifted for energies, which are extrapolated from a Gaussian smearing of 0.2 eV. Each energy had a search for lower electronic states. rev-vdW-DF2's also tested for a magnet, and the other methods have spin only where it found one. Wavenumbers are with the slab held still, so by the reduced mass the stretch of a bond to one of its atoms is too low, by up to about half where that atom is much the lighter. Reactants and products are each at their lowest found, and apart, from runs that aren't among those timed here. For a metal complex that any cycle doses, a whole silane, H2, O2, O3 and N2O, that is only among the forms in which it lands from the gas. Free molecules and solids were relaxed in rev-vdW-DF2 too, in cells and meshes of their own, and each method has one cutoff for them and the slab. Atoms count as bonded within 1.22 times the sum of their covalent radii plus 0.1 Å, and hollows of different stacking aren't told apart.", "search": "The learned potential PET-MAD began 18 scans and 40 guesses with the bonds half made, and refined the lowest, which it also tried at 24 other places. Another learned potential climbed from 32 copies of the lowest tops. DFT tried 3 of the lowest paths, and a lower one may exist. Moves between sites and conformers are taken to be faster than the step. One calculator jumped between all these structures, which is the likely cause of any warning on its trajectory's energy.", "known_errors": ["Against 15 barriers of small molecules on Ru, Rh, Ir and NiAl, derived from measurements (three are those of functionals that match molecular beams, one of them RPBE), the mean absolute error was 0.41 eV (46% of the mean size) in rev-vdW-DF2, 0.50 (55%) in r²SCAN+rVV10, 0.35 (39%) in optB88-vdW and 0.16 (18%) in RPBE. On average rev-vdW-DF2 put the 7 from the gas 0.56 eV (77%) too low, the 5 splittings on the surface 0.29 eV (31%) too low and the 3 recombinations 0.28 eV (22%) too high. In rev-vdW-DF2, 29 differences between them of over 0.2 eV (0.87 on average) were 58% off, and 86% had the right sign. So rev-vdW-DF2 missed our pass mark (0.2 eV and 25%, with differences under 50% off and 85% right in sign). RPBE met it. Trends between faces are barely tested. No measured case had a halogen, a precursor or a large ligand, or was on Mo or a silicide.", "A random 162 steps were searched again on PET-MAD alone, about three times as hard and from another seed. In rev-vdW-DF2 its top was over 0.1 eV lower (about 14% of a typical barrier) in 24, and that much higher in 11. Only 10 of the lower ones were converged saddles that lead to the products, and those were at most 0.5 eV lower.", "As a test of the program alone, VASP made r²SCAN+rVV10 single points on the same structures for 1099 steps of smaller fragments without spin. Its barriers differed from our DFT code's by a mean 0.004 eV (0.6% of their mean size), and by at most 0.03."], "outcome": "The top is a saddle that was converged on DFT's forces, with a negative curvature along its mode. DFT relaxations from its two sides gave the structures before and after it. Those could stop at 0.05 eV/Å, so either may be a shelf and no true minimum.", "top_above_the_reactants_eV": {"rev-vdW-DF2": 0.96, "r²SCAN+rVV10": 1.07, "optB88-vdW": 1.01, "RPBE": 1.25, "range": "0.29 eV, 27% of their mean size (0.11 eV without RPBE)"}, "top_above_the_free_molecule_eV": {"rev-vdW-DF2": -0.53, "r²SCAN+rVV10": -0.64, "optB88-vdW": -0.61, "RPBE": 1.39, "range": "2.03 eV, 256% of their mean size (0.11 eV without RPBE)", "signs": "differ, but only by RPBE's"}, "reaction_energy_eV": {"rev-vdW-DF2": -1.17, "r²SCAN+rVV10": -1.24, "optB88-vdW": -1.1, "RPBE": -0.82, "range": "0.42 eV, 39% of their mean size (0.14 eV without RPBE)", "signs": "agree"}, "rates": {"about": "By transition-state theory, at kT/h over the highest in free energy of the top and the two sides, with no tunnelling, diffusion or count of equivalent paths. Where two fragments meet, a constant is per site, and is to be multiplied by both coverages. The adsorbate's atoms vibrate harmonically on a rigid slab, with imaginary modes and those under 50 cm⁻¹ raised to that, which understates the entropy of what is loosely bound.", "°C": [200, 300, 400], "forward": {"rev-vdW-DF2_zero_point_change_to_the_top_eV": -0.03, "rev-vdW-DF2_prefactor_over_the_top_at_300_°C_per_s": "4.1e+12", "log10_rate_constant_per_s": {"rev-vdW-DF2": [2.7, 4.5, 5.7], "r²SCAN+rVV10": [1.5, 3.5, 4.9], "optB88-vdW": [2.2, 4.1, 5.4], "RPBE": [-0.4, 1.9, 3.5], "range": [3.1, 2.6, 2.2], "range_without_RPBE": [1.2, 1.0, 0.8]}}, "backward": {"rev-vdW-DF2_zero_point_change_to_the_top_eV": 0.0, "rev-vdW-DF2_prefactor_over_the_top_at_300_°C_per_s": "4.3e+12", "log10_rate_constant_per_s": {"rev-vdW-DF2": [-10.1, -6.1, -3.3], "r²SCAN+rVV10": [-11.9, -7.6, -4.6], "optB88-vdW": [-9.8, -5.9, -3.1], "RPBE": [-9.5, -5.6, -2.9], "range": [2.4, 2.0, 1.7], "range_without_RPBE": [2.1, 1.7, 1.5]}}, "from_the_gas": {"about": "Of an ideal gas that is trapped at every collision, and then either leaves or takes this step, on 15 sites a nm².", "collisions_per_site_and_s_at_10_Pa": [5200.0, 4800.0, 4400.0], "log10_chance_per_collision": {"rev-vdW-DF2": [-1.6, -2.3, -2.9], "r²SCAN+rVV10": [-0.6, -1.4, -2.1], "optB88-vdW": [-0.8, -1.7, -2.3], "RPBE": [-22.0, -19.2, -17.2], "range": [21.4, 17.8, 15.1], "range_without_RPBE": [1.0, 0.9, 0.8]}}}, "in_rev-vdW-DF2": {"apart": {"SiCl3OCH(CH2N(CH3)2)(CH3)*": "N to 1 Si", "SiCl2OCH(CH2N(CH3)2)(CH3)*": "N to 1 Si; Si to 1 Ni", "Cl*": "Cl to 1 Si"}, "along_the_path": {"before": {"eV_against_the_top_on_the_structures_mesh": -0.86, "parting_Si20–Cl21_Å": 2.04, "bonded": "N to 1 Si"}, "top": {"eV_against_the_top_on_the_structures_mesh": 0.0, "parting_Si20–Cl21_Å": 2.2, "bonded": "N to 1 Si; Cl to 1 Si"}, "after": {"eV_against_the_top_on_the_structures_mesh": -1.74, "parting_Si20–Cl21_Å": 3.73, "bonded": "N to 1 Si; Si to 1 Ni; Cl to 1 Si"}}, "at_the_top": {"bonds_to_the_slab_Å": {"N10–Si(s)": [2.11], "Cl21–Si(s)": [2.54]}, "own_bonds_Å": {"C1–C5": 1.52, "C5–C7": 1.52, "C7–N10": 1.52, "N10–C11": 1.5, "N10–C15": 1.49, "C5–O19": 1.46, "O19–Si20": 1.65, "Si20–Cl21": 2.2, "Si20–Cl22": 2.12, "Si20–Cl23": 2.08}, "bader_charge_e": -0.3, "bader_charges_e": {"C1": 0.02, "C5": 0.46, "C7": 0.25, "N10": -1.08, "C11": 0.27, "C15": 0.27, "O19": -1.35, "Si20": 2.67, "Cl21": -0.7, "Cl22": -0.73, "Cl23": -0.73}, "work_function_eV": {"clean": 4.92, "with_it": 4.17}, "largest_move_of_a_slab_atom_Å": 0.12, "wavenumbers_cm-1": "120i 28 36 54 71 77 82 95 123 134 142 182 196 202 213 226 237 253 293 306 333 346 366 412 423 459 473 501 555 675 773 872 893 930 962 985 1017 1072 1086 1108 1141 1167 1207 1270 1288 1325 1347 1366 1378 1395 1414 1424 1427 1434 1444 1448 1454 2924 2932 2937 2945 2961 3001 3011 3014 3015 3035 3048 3064", "structure_Å": "C1 0.00 0.00 3.58; H2 -0.38 0.90 4.07; H3 0.52 0.29 2.65; H4 0.72 -0.48 4.25; C5 -1.15 -0.95 3.26; H6 -1.67 -1.25 4.18; C7 -0.57 -2.14 2.51; H8 0.27 -2.53 3.11; H9 -0.13 -1.75 1.58; N10 -1.44 -3.33 2.13; C11 -0.84 -4.56 2.74; H12 0.18 -4.69 2.37; H13 -1.44 -5.43 2.44; H14 -0.84 -4.46 3.84; C15 -2.83 -3.22 2.64; H16 -2.83 -3.16 3.74; H17 -3.31 -2.33 2.23; H18 -3.38 -4.11 2.32; O19 -2.10 -0.28 2.37; Si20 -3.33 0.75 2.76; Cl21 -3.03 2.88 2.32; Cl22 -3.02 1.07 4.84; Cl23 -5.26 -0.01 2.94; Si(s) -1.39 -3.67 0.05; Si(s) -2.59 2.33 -0.11"}}, "notes": ["SiCl3OCH(CH2N(CH3)2)(CH3)* is taken as it lands from the gas, with no full bond from its Si to the slab. A form with one may be much lower, and may be the one in which it lands on another face.", "Whatever has over nine atoms other than H is in a wider cell than the rest. Each energy is taken against its own cell's clean slab.", "In RPBE the reactant lies above the free molecule at this structure, so that method's rates here mean little."], "doubts": ["Some of these results are doubtful; see the notes after them."], "notes_on_the_results": {"doubts": ["On PET-MAD the molecule broke as it landed in 14 of 112 tries, so it probably also has a faster way to split than this one."]}, "run_times": ["a search for a fragment's poses with the learned potential PET-MAD (143 atoms): 1,215 s on 16 vCPUs (AMD EPYC).", "a search for a step's saddles with the learned potential PET-MAD (143 atoms): 3,531 s on 16 vCPUs (AMD EPYC).", "rev-vdW-DF2 search for a saddle and its ends in our DFT code, with the learned potential PET-MAD choosing the steps (143 atoms): 2,388 s on 16 vCPUs (Intel Xeon).", "rev-vdW-DF2 relaxation of a slab in our DFT code (120 atoms): 55 s on 16 vCPUs (AMD EPYC).", "rev-vdW-DF2 single point on a slab in our DFT code, with a search for lower electronic states, 3 runs (120 to 143 atoms): 36 to 994 s each on 16 vCPUs (AMD EPYC, Intel Xeon).", "r²SCAN+rVV10 single point on a slab in our DFT code, with a search for lower electronic states, 2 runs (120 to 143 atoms): 214 to 540 s each on 16 vCPUs (AMD EPYC, Intel Xeon).", "optB88-vdW single point on a slab in our DFT code, with a search for lower electronic states, 2 runs (120 to 143 atoms): 69 to 418 s each on 16 vCPUs (AMD EPYC, Intel Xeon).", "RPBE single point on a slab in our DFT code, with a search for lower electronic states, 2 runs (120 to 143 atoms): 54 to 284 s each on 16 vCPUs (AMD EPYC, Intel Xeon).", "searches for saddles and their ends with a learned potential, and not DFT (143 atoms): 22 s on one shared H100.", "rev-vdW-DF2 force constants of an adsorbate by finite differences in our DFT code, 4 runs (143 atoms): 1,116 to 2,725 s each on 16 vCPUs (AMD EPYC, Intel Xeon)."]}